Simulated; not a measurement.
{"material": "amorphous Sn₀.₉Zr₀.₁O₂ on monolayer MoSe₂", "family": "amorphous insulators on monolayer channels", "design": {"channel": "MoSe2", "host": "Sn", "guest": "Zr", "share": 0.1, "nitrogen": 0}, "what": "one periodic stack of amorphous Sn₀.₉Zr₀.₁O₂ and monolayer MoSe₂, with two interfaces", "formula": "Mo12Sn39Zr4H8O90Se24", "method": "A stack is periodic, with one perfect trigonal prismatic sheet of 12 formula units between the two faces of a film of the insulator. The film was melted and quenched alone by the learned potential PET-MAD, with every mass set to 25 u, and four hydrogens on each face, which extra anions balance (two H₂O in an oxide). Restraints kept it within 21 Å, the anions apart, and each hydrogen on an anion near its face. That potential, with D3's dispersion, laid the sheet on the film and set the stack's height. Then r²SCAN+rVV10 relaxed its atoms for up to about eight steps at Γ, and r²SCAN at one other k-point lined up the sheet and the film's middle by the potentials at their atoms. The insulator's edges are medians over 6 cells of the glass alone, which PET-MAD quenched and r²SCAN relaxed. They are from PBE0 with 1/ε∞ of exact exchange, in one snapshot of PET-MAD's zero-point and 300 K vibrations. The sheet is cut from the 2H crystal, as r²SCAN+rVV10 relaxes that. Its edges are the free sheet's in HSE06, each moved as spin–orbit coupling moves r²SCAN's. The code is our DFT code, but for the crystal, the spin–orbit shifts and the glass's ε∞, which are VASP's.", "check_against_measurements": {"summary": "This method failed its check, against 20 barriers for holes by photoemission on MoS₂ and WS₂ of one or more layers. A change of insulator was 1.31 eV off (root mean square), where 0.5 was allowed and predicting no change gives 1.28. The values were 1.0 eV off, and the worst, one each of TiO₂ and ZnO, 2.5 eV. Three changes of channel on silica were 0.95 eV off, against 0.57. Six conduction edges by internal photoemission were from 0.4 eV too low to 1.4 eV too high. These figures are from before hydrogen was tethered to the anions in the melt. The channel's gap, which the barrier for electrons subtracts, is unchecked, as are the density, the permittivity and the bonds.", "properties": {}}, "caveats": ["The barriers rest on the dipoles of the film's faces, which the potential and the assumed amount of hydrogen set, and the standard errors leave that out. The potential feels no long-range field, and nothing keeps a film unpolarised. So a stack's barriers are for the film's middle, between faces whose own can differ by 2 eV. An insulator that is grown on a sheet may meet it quite differently, and its screening of the sheet's gap isn't included.", "A stack has a gap if r²SCAN gives it over 0.3 eV at its one k-point. The others are averaged in, and the mean is unsound if they are the majority.", "By our own rule, a cell is partly crystallised if its cations' strongest Bragg peak is over half a perfect crystal's. Glassy ones have 0.15 to 0.4 of it, and some lie between.", "The hybrid's gaps of these glasses can miss those of real films by about 2 eV either way. Silica's is 9.9 eV against a measured 8.9 (Afanas'ev and Stesmans, 2000).", "The quick quench leaves defects in some films, such as molecules of water, or silicon with under four anions."], "this_stack": {"electron_barrier_ev": -1.57, "hole_barrier_ev": 3.257, "r2scan_gap_at_one_k_point_ev": 0.314}, "mean_of_all_stacks": {"electron_barrier_ev": -1.547, "hole_barrier_ev": 3.233, "percent_with_a_gap": 62.5}, "partly_crystallised": false, "strongest_bragg_peak_of_the_cations": 0.261, "closest_pair_across_without_hydrogen": {"atoms": "Se–O", "angstrom": 2.95}, "hydrogens_on_no_anion": 0, "quench_ps": 15.0, "structure_from_learned_potential": {"lattice_angstrom": [[11.46, 0.0, 0.0], [-5.73, 9.924, 0.0], [0.0, 0.0, 25.774]], "sites_fractional": [["Mo", 0.1982, 0.6979, 0.0632], ["Se", 0.8665, 0.366, 0.9996], ["Se", 0.8645, 0.3642, 0.1282], ["Mo", 0.3655, 0.0329, 0.0628], ["Se", 0.0313, 0.6996, 0.0003], ["Se", 0.0327, 0.697, 0.1287], ["Mo", 0.2, 0.1993, 0.0646], ["Se", 0.8679, 0.8647, 0.0011], ["Se", 0.8659, 0.8656, 0.1292], ["Mo", 0.366, 0.5315, 0.0642], ["Se", 0.034, 0.1994, 0.9999], ["Se", 0.0325, 0.1992, 0.1285], ["Mo", 0.5329, 0.8658, 0.0634], ["Se", 0.1999, 0.5313, 0.9996], ["Se", 0.1998, 0.5328, 0.128], ["Mo", 0.5324, 0.3655, 0.0636], ["Se", 0.197, 0.0324, 0.0001], ["Se", 0.2016, 0.0331, 0.1287], ["Mo", 0.6998, 0.6985, 0.0649], ["Se", 0.3652, 0.3653, 0.0001], ["Se", 0.3671, 0.366, 0.1287], ["Mo", 0.8671, 0.0317, 0.0639], ["Se", 0.5337, 0.6988, 0.001], ["Se", 0.5317, 0.6998, 0.1283], ["Mo", 0.6989, 0.1984, 0.0634], ["Se", 0.3651, 0.8647, 0.9987], ["Se", 0.3654, 0.8667, 0.1262], ["Mo", 0.8651, 0.5319, 0.0642], ["Se", 0.5325, 0.1992, 0.9986], ["Se", 0.5322, 0.1984, 0.1272], ["Mo", 0.0331, 0.8654, 0.0653], ["Se", 0.6992, 0.5334, 0.9997], ["Se", 0.6986, 0.5305, 0.1283], ["Mo", 0.0328, 0.3657, 0.0642], ["Se", 0.7001, 0.0313, 0.9991], ["Se", 0.6997, 0.032, 0.127], ["Sn", 0.0584, 0.4147, 0.4578], ["O", 0.245, 0.6273, 0.6135], ["Zr", 0.6061, 0.5679, 0.4633], ["Sn", 0.2826, 0.8302, 0.855], ["O", 0.7714, 0.6449, 0.5348], ["Sn", 0.2699, 0.6492, 0.2754], ["Sn", 0.8369, 0.1565, 0.3615], ["O", 0.3753, 0.5559, 0.2667], ["O", 0.0832, 0.3435, 0.6146], ["Sn", 0.7665, 0.4133, 0.4098], ["O", 0.2947, 0.9932, 0.8879], ["Sn", 0.3717, 0.4584, 0.8406], ["O", 0.1833, 0.5739, 0.4129], ["O", 0.797, 0.516, 0.2654], ["O", 0.7768, 0.9616, 0.3851], ["Sn", 0.4009, 0.994, 0.5594], ["O", 0.4363, 0.1512, 0.2864], ["Sn", 0.0702, 0.396, 0.7738], ["O", 0.9931, 0.206, 0.7987], ["O", 0.9927, 0.7265, 0.7241], ["O", 0.3823, 0.7071, 0.3451], ["O", 0.7513, 0.4961, 0.7633], ["Sn", 0.205, 0.0827, 0.8544], ["Sn", 0.9385, 0.6313, 0.7925], ["O", 0.0191, 0.8076, 0.5077], ["O", 0.0949, 0.4944, 0.2449], ["Zr", 0.2008, 0.884, 0.7377], ["O", 0.8756, 0.7969, 0.3177], ["O", 0.4479, 0.4073, 0.7744], ["Sn", 0.7263, 0.6078, 0.3127], ["O", 0.4217, 0.5583, 0.9075], ["O", 0.9253, 0.5109, 0.3594], ["Sn", 0.9037, 0.5837, 0.5246], ["O", 0.1023, 0.9547, 0.6897], ["O", 0.8389, 0.1593, 0.5971], ["O", 0.7489, 0.7744, 0.4479], ["O", 0.6425, 0.6445, 0.2383], ["O", 0.299, 0.2742, 0.8715], ["O", 0.0582, 0.0363, 0.5941], ["Sn", 0.1451, 0.1914, 0.3881], ["O", 0.5491, 0.6482, 0.8149], ["O", 0.8609, 0.6728, 0.858], ["Sn", 0.8362, 0.0902, 0.7527], ["O", 0.9567, 0.7486, 0.6211], ["O", 0.2468, 0.82, 0.4319], ["O", 0.413, 0.1715, 0.5946], ["O", 0.1299, 0.6859, 0.3091], ["O", 0.5054, 0.459, 0.5331], ["O", 0.3617, 0.053, 0.6963], ["O", 0.5693, 0.16, 0.5267], ["O", 0.0341, 0.0143, 0.4288], ["Sn", 0.9193, 0.8492, 0.5624], ["O", 0.9067, 0.276, 0.7197], ["O", 0.8177, 0.765, 0.7736], ["O", 0.3659, 0.8834, 0.7803], ["O", 0.6335, 0.453, 0.6146], ["O", 0.7212, 0.2746, 0.6498], ["Sn", 0.9448, 0.4855, 0.2841], ["O", 0.1729, 0.471, 0.709], ["Sn", 0.7317, 0.449, 0.6804], ["Zr", 0.8915, 0.8227, 0.6884], ["Sn", 0.8326, 0.852, 0.8431], ["O", 0.425, 0.5611, 0.6238], ["O", 0.2743, 0.2412, 0.6739], ["O", 0.1329, 0.3017, 0.4406], ["O", 0.9338, 0.5122, 0.6594], ["O", 0.7179, 0.796, 0.905], ["O", 0.2309, 0.4928, 0.8192], ["Sn", 0.2589, 0.4747, 0.5759], ["O", 0.6346, 0.0374, 0.7384], ["Sn", 0.6162, 0.1712, 0.2925], ["O", 0.1189, 0.8061, 0.8108], ["O", 0.0038, 0.169, 0.3378], ["O", 0.5179, 0.8044, 0.4379], ["O", 0.6153, 0.2752, 0.3629], ["O", 0.2255, 0.7507, 0.6916], ["Sn", 0.2308, 0.0759, 0.6326], ["Sn", 0.6331, 0.5861, 0.7632], ["Sn", 0.5587, 0.106, 0.681], ["O", 0.2144, 0.2946, 0.5479], ["Zr", 0.5267, 0.8451, 0.7891], ["O", 0.6307, 0.0371, 0.3409], ["O", 0.0112, 0.986, 0.8683], ["O", 0.7058, 0.0588, 0.4803], ["Sn", 0.4299, 0.258, 0.3453], ["Sn", 0.8826, 0.8547, 0.3901], ["O", 0.2353, 0.5406, 0.5053], ["Sn", 0.1641, 0.9418, 0.4551], ["O", 0.2264, 0.9039, 0.6027], ["O", 0.0607, 0.6058, 0.5588], ["O", 0.2565, 0.0832, 0.7808], ["O", 0.7359, 0.945, 0.8087], ["Sn", 0.0174, 0.1767, 0.5625], ["O", 0.3038, 0.0447, 0.5042], ["O", 0.695, 0.6143, 0.6894], ["Sn", 0.3296, 0.722, 0.4692], ["O", 0.5659, 0.2817, 0.714], ["Sn", 0.5752, 0.8462, 0.3638], ["O", 0.859, 0.2906, 0.4165], ["Sn", 0.5652, 0.3258, 0.5504], ["O", 0.2819, 0.1249, 0.3935], ["Sn", 0.3773, 0.2331, 0.7322], ["Sn", 0.6847, 0.8833, 0.4915], ["O", 0.8665, 0.9764, 0.7045], ["Sn", 0.1076, 0.7019, 0.626], ["O", 0.6121, 0.704, 0.3379], ["O", 0.96, 0.2932, 0.5165], ["Sn", 0.0952, 0.6771, 0.3855], ["Sn", 0.9213, 0.3311, 0.6464], ["O", 0.5791, 0.7036, 0.525], ["O", 0.4821, 0.7272, 0.726], ["O", 0.6194, 0.0869, 0.2263], ["Sn", 0.4212, 0.5328, 0.3407], ["O", 0.9462, 0.5279, 0.4568], ["O", 0.1561, 0.6717, 0.8974], ["O", 0.3723, 0.8286, 0.2414], ["O", 0.874, 0.9809, 0.527], ["O", 0.4562, 0.5196, 0.4164], ["O", 0.8212, 0.2752, 0.3003], ["O", 0.9907, 0.4971, 0.8056], ["O", 0.4461, 0.8095, 0.8606], ["O", 0.7362, 0.5725, 0.3925], ["O", 0.0304, 0.8041, 0.4013], ["O", 0.2926, 0.3249, 0.3403], ["O", 0.5366, 0.4493, 0.3148], ["O", 0.7638, 0.795, 0.6159], ["Sn", 0.6083, 0.6131, 0.5919], ["O", 0.4129, 0.8422, 0.5279], ["Sn", 0.7592, 0.2, 0.5336], ["O", 0.6432, 0.404, 0.4686], ["O", 0.7791, 0.3863, 0.5486], ["O", 0.52, 0.9945, 0.6192], ["Sn", 0.324, 0.6376, 0.6826], ["H", 0.6883, 0.7403, 0.2319], ["H", 0.546, 0.617, 0.2444], ["H", 0.5379, 0.9991, 0.2247], ["H", 0.3221, 0.8748, 0.2465], ["H", 0.9131, 0.6791, 0.8886], ["H", 0.4221, 0.6413, 0.8982], ["H", 0.1362, 0.5918, 0.8776], ["H", 0.63, 0.7215, 0.8955]]}, "structure_after_r2scan": {"lattice_angstrom": [[11.46, 0.0, 0.0], [-5.73, 9.924, 0.0], [0.0, 0.0, 25.774]], "sites_fractional": [["Mo", 0.2512, 0.759, 0.0673], ["Se", 0.9191, 0.4268, 0.0031], ["Se", 0.917, 0.4258, 0.132], ["Mo", 0.4181, 0.0937, 0.0666], ["Se", 0.085, 0.7603, 0.0029], ["Se", 0.0855, 0.7597, 0.1321], ["Mo", 0.2511, 0.2596, 0.0683], ["Se", 0.9179, 0.9255, 0.0032], ["Se", 0.9188, 0.9271, 0.1322], ["Mo", 0.4179, 0.5916, 0.0691], ["Se", 0.0862, 0.2608, 0.0031], ["Se", 0.0841, 0.2596, 0.1325], ["Mo", 0.5857, 0.9276, 0.0674], ["Se", 0.253, 0.592, 0.0038], ["Se", 0.2506, 0.5928, 0.1326], ["Mo", 0.5853, 0.4264, 0.0682], ["Se", 0.25, 0.0941, 0.0029], ["Se", 0.2522, 0.0927, 0.1321], ["Mo", 0.7515, 0.76, 0.068], ["Se", 0.4181, 0.4259, 0.0044], ["Se", 0.4182, 0.4247, 0.1332], ["Mo", 0.9192, 0.0933, 0.0672], ["Se", 0.5827, 0.7579, 0.0045], ["Se", 0.5854, 0.7617, 0.1327], ["Mo", 0.7512, 0.2593, 0.0672], ["Se", 0.4181, 0.9259, 0.0023], ["Se", 0.4181, 0.928, 0.1301], ["Mo", 0.9188, 0.5933, 0.0675], ["Se", 0.5853, 0.261, 0.0027], ["Se", 0.5846, 0.2586, 0.1319], ["Mo", 0.085, 0.9266, 0.0677], ["Se", 0.7514, 0.5937, 0.0033], ["Se", 0.7532, 0.5934, 0.132], ["Mo", 0.0851, 0.4266, 0.0681], ["Se", 0.7522, 0.093, 0.0025], ["Se", 0.7534, 0.094, 0.1313], ["Sn", 0.0465, 0.3946, 0.4563], ["O", 0.2343, 0.614, 0.6128], ["Zr", 0.5901, 0.5527, 0.4638], ["Sn", 0.2747, 0.8211, 0.8546], ["O", 0.7595, 0.6299, 0.534], ["Sn", 0.2493, 0.6234, 0.2731], ["Sn", 0.8149, 0.136, 0.3633], ["O", 0.352, 0.5262, 0.2687], ["O", 0.0693, 0.3294, 0.6142], ["Sn", 0.7505, 0.3974, 0.4097], ["O", 0.2859, 0.9842, 0.8865], ["Sn", 0.3686, 0.458, 0.841], ["O", 0.1679, 0.5472, 0.4096], ["O", 0.7744, 0.49, 0.2654], ["O", 0.762, 0.939, 0.3796], ["Sn", 0.3877, 0.9782, 0.5581], ["O", 0.417, 0.1306, 0.2882], ["Sn", 0.0645, 0.3848, 0.7725], ["O", 0.9878, 0.1944, 0.7952], ["O", 0.9829, 0.7166, 0.7232], ["O", 0.3661, 0.6907, 0.3431], ["O", 0.7409, 0.4895, 0.7608], ["Sn", 0.2012, 0.0796, 0.8546], ["Sn", 0.9306, 0.6169, 0.7906], ["O", 0.0059, 0.793, 0.5058], ["O", 0.0735, 0.4671, 0.2447], ["Zr", 0.1919, 0.8735, 0.7375], ["O", 0.8562, 0.7723, 0.316], ["O", 0.4382, 0.4021, 0.7722], ["Sn", 0.7038, 0.5856, 0.3104], ["O", 0.4233, 0.5619, 0.9067], ["O", 0.9055, 0.4893, 0.3582], ["Sn", 0.8946, 0.5722, 0.5233], ["O", 0.0923, 0.9439, 0.6888], ["O", 0.8237, 0.144, 0.5949], ["O", 0.7325, 0.7587, 0.4485], ["O", 0.6065, 0.6042, 0.238], ["O", 0.298, 0.2722, 0.8696], ["O", 0.047, 0.0229, 0.593], ["Sn", 0.1236, 0.168, 0.3896], ["O", 0.5444, 0.6436, 0.8133], ["O", 0.8413, 0.6584, 0.8516], ["Sn", 0.8296, 0.082, 0.7496], ["O", 0.9453, 0.7368, 0.62], ["O", 0.2282, 0.7935, 0.4321], ["O", 0.3995, 0.1577, 0.5919], ["O", 0.1117, 0.6604, 0.3087], ["O", 0.4931, 0.4447, 0.5334], ["O", 0.35, 0.042, 0.6947], ["O", 0.5576, 0.1444, 0.5258], ["O", 0.0118, 0.9884, 0.427], ["Sn", 0.9071, 0.8356, 0.5609], ["O", 0.8998, 0.2663, 0.7166], ["O", 0.8048, 0.761, 0.7687], ["O", 0.3586, 0.877, 0.7788], ["O", 0.6234, 0.4379, 0.6134], ["O", 0.7068, 0.2617, 0.6484], ["Sn", 0.9241, 0.4615, 0.2827], ["O", 0.1738, 0.4601, 0.7094], ["Sn", 0.7196, 0.4372, 0.6799], ["Zr", 0.8818, 0.8147, 0.687], ["Sn", 0.8237, 0.8438, 0.84], ["O", 0.4148, 0.5472, 0.624], ["O", 0.2666, 0.2317, 0.6723], ["O", 0.1161, 0.2736, 0.4456], ["O", 0.9211, 0.4995, 0.658], ["O", 0.7242, 0.794, 0.905], ["O", 0.2202, 0.4835, 0.8205], ["Sn", 0.2475, 0.46, 0.5765], ["O", 0.6266, 0.0291, 0.7364], ["Sn", 0.5957, 0.1478, 0.2928], ["O", 0.1104, 0.7886, 0.8093], ["O", 0.9909, 0.1698, 0.3411], ["O", 0.5047, 0.7882, 0.4363], ["O", 0.5972, 0.2564, 0.3648], ["O", 0.2147, 0.738, 0.6911], ["Sn", 0.2207, 0.0644, 0.6318], ["Sn", 0.6232, 0.5799, 0.7604], ["Sn", 0.5463, 0.0935, 0.6802], ["O", 0.2029, 0.2797, 0.549], ["Zr", 0.5205, 0.8397, 0.7877], ["O", 0.6075, 0.0193, 0.3452], ["O", 0.0057, 0.9781, 0.8607], ["O", 0.6986, 0.0452, 0.4769], ["Sn", 0.4114, 0.2354, 0.3475], ["Sn", 0.8614, 0.8239, 0.3891], ["O", 0.2224, 0.5246, 0.5049], ["Sn", 0.1506, 0.9229, 0.4516], ["O", 0.2146, 0.8899, 0.6019], ["O", 0.05, 0.5939, 0.5587], ["O", 0.2502, 0.0754, 0.7805], ["O", 0.7291, 0.9395, 0.8062], ["Sn", 0.0045, 0.1624, 0.5618], ["O", 0.2891, 0.0226, 0.5018], ["O", 0.6807, 0.6024, 0.6863], ["Sn", 0.3188, 0.7044, 0.4688], ["O", 0.5546, 0.2706, 0.7136], ["Sn", 0.5588, 0.827, 0.3615], ["O", 0.8419, 0.2736, 0.4182], ["Sn", 0.5547, 0.3118, 0.5493], ["O", 0.2604, 0.0979, 0.3946], ["Sn", 0.3671, 0.2249, 0.7319], ["Sn", 0.6673, 0.8669, 0.4918], ["O", 0.8596, 0.9716, 0.6997], ["Sn", 0.0951, 0.689, 0.6261], ["O", 0.5925, 0.681, 0.3379], ["O", 0.9491, 0.2817, 0.5167], ["Sn", 0.0778, 0.6518, 0.3849], ["Sn", 0.9052, 0.3174, 0.6434], ["O", 0.5638, 0.6866, 0.5251], ["O", 0.4748, 0.7197, 0.7247], ["O", 0.5973, 0.0496, 0.2309], ["Sn", 0.4009, 0.5119, 0.3426], ["O", 0.9358, 0.5156, 0.4553], ["O", 0.1535, 0.6599, 0.8959], ["O", 0.3443, 0.7968, 0.2356], ["O", 0.8598, 0.9667, 0.5264], ["O", 0.437, 0.5052, 0.4185], ["O", 0.7996, 0.2522, 0.3011], ["O", 0.9701, 0.4738, 0.8008], ["O", 0.4398, 0.802, 0.8582], ["O", 0.7227, 0.5602, 0.393], ["O", 0.0167, 0.7831, 0.3985], ["O", 0.2754, 0.303, 0.3446], ["O", 0.5166, 0.4269, 0.3183], ["O", 0.7518, 0.7825, 0.6141], ["Sn", 0.5978, 0.5986, 0.5922], ["O", 0.4077, 0.8307, 0.5259], ["Sn", 0.7476, 0.1861, 0.5304], ["O", 0.6262, 0.3877, 0.4683], ["O", 0.7693, 0.3726, 0.5464], ["O", 0.5058, 0.9807, 0.6185], ["Sn", 0.3168, 0.6286, 0.6815], ["H", 0.6477, 0.6918, 0.2215], ["H", 0.5101, 0.5776, 0.2448], ["H", 0.5101, 0.967, 0.2276], ["H", 0.2877, 0.8373, 0.2363], ["H", 0.8687, 0.6476, 0.886], ["H", 0.4244, 0.6455, 0.8973], ["H", 0.1612, 0.5849, 0.8823], ["H", 0.6334, 0.7189, 0.8995]]}, "definitions": "The barrier for holes is the channel's valence edge less the insulator's, and that for electrons is the insulator's conduction edge less the channel's. By our own rule, the glass's valence edge passes over one filled level for every 20 anions, which in oxides usually puts it 0.2 to 0.7 eV under the highest, and with nitrogen can put it further. Its conduction edge passes over up to as many empty levels that are spread over fewer than ten atoms.", "run_times": ["r²SCAN and HSE06 on the channel in our DFT code, 2 runs (3 to 12 atoms): 10 to 58 s each on 16 vCPUs (AMD EPYC).", "melt, quench and vibrations of the glass with PET-MAD, 6 runs (111 atoms): 1,731 to 2,697 s each on 4 vCPUs (AMD EPYC).", "r²SCAN relaxation of the glass in our DFT code, 6 runs (111 atoms): 116 to 517 s each on 16 vCPUs (AMD EPYC, Intel Xeon).", "levels of the glass in our DFT code, once with HSE06 and twice with dielectric-dependent PBE0, 6 runs (111 atoms): 345 to 764 s each on 16 vCPUs (AMD EPYC, Intel Xeon).", "melt and quench of the film with PET-MAD, 16 runs (141 atoms): 1,997 to 3,163 s each on 4 vCPUs (AMD EPYC).", "relaxation of the sheet on the film with PET-MAD and D3, 16 runs (177 atoms): 268 to 805 s each on 4 vCPUs (AMD EPYC, Intel Xeon).", "r²SCAN+rVV10 relaxation of the stack in our DFT code, 16 runs (177 atoms): 80 to 367 s each on 16 vCPUs (AMD EPYC, Intel Xeon)."]}